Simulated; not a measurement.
{"formula": "Rb2CaSnO4", "space_group": "I-4", "property": "refractive index and optical absorption", "method": {"name": "r²SCAN by independent particles, moved to HSE06's gap, without excitons, local fields, phonons or spin–orbit coupling", "program": "dft", "known_error": "In our tests on 54 crystals with direct gaps over 1.2 eV, it missed the refractive index measured below the gap by 3% on average, while Abbe numbers were about a quarter too high, and absorption near the edge was often only half the measured."}, "notes": ["The remaining notes are on the crystal's structure and ground state.", "The gap in r²SCAN is typically 20 to 30% too narrow, by our tests."], "values": {"refractive_index_at_long_wavelengths": 1.68, "electronic_permittivity": 2.84, "refractive_index_at_589_nm": 1.71, "refractive_index_at_589_nm_by_polarisation": {"across c": 1.72, "along c": 1.7}, "birefringence_at_long_wavelengths": 0.026, "birefringence_at_589_nm": 0.026, "abbe_number": 33, "onset_of_direct_absorption_at_1_per_μm_eV": 4.63, "onset_above_band_gap_eV": 0.31, "onset_of_direct_absorption_at_10_per_μm_eV": 5.06, "direct_absorption_at_589_nm_per_μm": 0, "efficiency_of_an_ideal_solar_cell_0.5_μm_thick_by_direct_absorption_percent": 0.0}, "structure": {"cell": {"a": 6.218, "c": 8.441}, "sites": [["Rb", "2a", 0, 0, 0], ["Rb", "2c", 0, 0.5, 0.25], ["Ca", "2b", 0, 0, 0.5], ["Sn", "2d", 0, 0.5, 0.75], ["O", "8g", 0.1472, 0.2751, 0.6277]], "relaxed_in": "r²SCAN", "starting_structure": "a calculated one from the Alexandria database"}, "ground_state": {"method": "r²SCAN", "program": "dft", "energy_above_hull_meV_per_atom": 66, "magnetic_order": "none"}, "notes_on_the_results": {"notes": ["Every transition is moved up by 1.02 eV, which makes the least direct gap 4.32 eV, as in HSE06. That is also its band gap.", "The transition across r²SCAN's least direct gap, at Γ, is weak: its Kane energy 2|p|²/m is 0.21 eV, as a mean over polarisations (0.32 across c and 0.00 along c). That is summed over the 2 transitions within about 0.03 eV of the lowest. The first transition at that point whose mean Kane energy is 1 eV or more lies 0.30 eV higher.", "Direct absorption that is under 1 per μm, but can still matter in a thick piece, begins at the least direct gap of 4.32 eV.", "Some polarisation reaches 1 per μm at 4.62 eV, and at 4.72 eV all of them do, a spread of 0.10 eV. By axis, it is first reached at 4.72 eV across c and 4.62 eV along c.", "Up to 11 eV, the mean ε₂, smoothed by 0.1 eV, has peaks of 2.4 at 6.3 eV, 3.2 at 8.1 eV and 3.0 at 10.1 eV.", "The onsets share the error of HSE06's gap. In our tests on crystals other than halides to which it gave 4 to 6 eV, HSE06 missed 14 measured band gaps by 0.4 eV on average, nearly always too narrow, and 28 edges of absorption by as much, either way."]}, "run_times": {"this_property": ["HSE06 single point with band energies (8 atoms, 3×3×3 k-mesh, bands at 5 k-points): 9 s on 16 vCPUs (Intel Xeon).", "r²SCAN single point with independent-particle optics (8 atoms, 5×5×5 k-mesh, 70 bands, k·p interpolation between the k-points): 18 s on 4 vCPUs (AMD EPYC).", "r²SCAN single point with independent-particle optics (8 atoms, 5×5×5 k-mesh, 1 k-point for the optics, 21 empty bands): 7 s on 4 vCPUs (AMD EPYC).", "Together these used 4.1 vCPU-minutes."]}}